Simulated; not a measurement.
{"formula": "BaSrAuAs", "space_group": "F-43m", "property": "second-order optical susceptibility", "method": {"name": "r²SCAN perturbation theory to third order, for the electrons at low frequency with the ions held, on the structure from r²SCAN+rVV10", "program": "The DFT code, with our own scripts for the figures over directions", "known_error": "In our tests on CdTe, ZnGeP₂, GaAs and ZnO, whose gaps in r²SCAN are under 1.5 eV, the largest entries were 1.2, 1.2, 1.35 and 3.2 times those measured with infrared light (ZnO's by Zu et al., arXiv:2304.14532), and a smaller entry was far rougher."}, "notes": ["The response has local fields but no excitons, and keeps r²SCAN's own gap, which is about 0.9 eV on its k-mesh, though a mesh can miss the band edges.", "d is half of χ⁽²⁾, in Voigt's notation with x, y and z along a, b and c. Symmetry, and Kleinman's at low frequency, gives the entries that aren't listed, and all change sign in the inverted crystal.", "A powder's d is Kurtz and Perry's root mean square over orientations, which ignores phase matching. The largest d is a size, without its sign.", "A direction in square brackets is a lattice vector's.", "The values leave out spin–orbit coupling."], "caution": "The crystal's structure or ground state is in some doubt; see the notes after the results.", "values": {"powder_d_pm_per_V": 34.9, "largest_d_with_pump_and_harmonic_polarised_alike_pm_per_V": 47.7, "light_polarised_for_that_d": "along [111]", "d_pm_per_V": {"d14": -41.3}, "refractive_index": 4.064, "miller_ratio_pm_per_V": 0.009}, "structure": {"cell": {"a": 7.752}, "sites": [["Ba", "4a", 0, 0, 0], ["Sr", "4b", 0.5, 0.5, 0.5], ["Au", "4c", 0.25, 0.25, 0.25], ["As", "4d", 0.75, 0.75, 0.75]], "relaxed_in": "r²SCAN+rVV10", "starting_structure": "a calculated one from the Alexandria database"}, "ground_state": {"method": "r²SCAN+rVV10", "program": "dft", "energy_above_hull_meV_per_atom": 44, "magnetic_order": "none"}, "notes_on_the_results": {"notes": ["Miller's ratio is the powder's d over the cube of the mean linear susceptibility. The run bounds its own numerical error at 0.07 pm/V in an entry of d.", "The remaining notes are on the crystal's structure and ground state.", "At its size, the gap in r²SCAN+rVV10 is typically 20 to 40% too narrow, by our tests, and can be under half the real one."]}, "run_times": {"this_property": ["r²SCAN DFPT Raman tensors and χ⁽²⁾ with their ground state (4 atoms, 5×5×5 k-mesh, 10×10×10 k-mesh for the density and further k-points of its own for the field's response): 10 min on 16 vCPUs (Intel Xeon)."]}}